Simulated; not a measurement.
{"title": "Selective deposition: a molecule's loss from a full layer of BuSH [butanethiol] on hydroxylated monoclinic ZrO₂(-111), with 4.5 bridging OH per nm², by H₂ [hydrogen]", "notation": "A star marks what is bound to the surface. Where an atom or a bond is called the face's, it may be the layer's.", "scope": "Only a few sorts of loss were searched, and “the by-product” is whatever leaves the layer. No other isomer of what leaves was searched.", "series": [{"series": "Selective deposition: a molecule's loss from a layer of BuSH [butanethiol] on each surface, by H₂ [hydrogen]", "what_changes": "the surface"}, {"series": "Selective deposition: a molecule's loss from a layer of each inhibitor on hydroxylated monoclinic ZrO₂(-111), with 4.5 bridging OH per nm², by H₂ [hydrogen]", "what_changes": "the inhibitor"}, {"series": "Selective deposition: a molecule's loss from a layer of BuSH [butanethiol] on hydroxylated monoclinic ZrO₂(-111), with 4.5 bridging OH per nm², by each co-reactant", "what_changes": "the co-reactant"}], "method": {"slab": "The slab was cut from the bulk crystal, with 3 trilayers, of which the lowest is held. Water was split on it, at places that were sought with the learned potential PET-MAD and ranked in r²SCAN+rVV10. Its back has the same ending, which is held too. It carries a layer of C₄H₉S from BuSH, held by S–Zr bonds, in place of some of the face's OH (BuSH + OH* → C₄H₉S* + H₂O), with 4 in the cell, or 3.0 per nm². Learned potentials proposed that packing, and it's full by our own criterion. For each sort of loss up to three molecules were tried, from the half that the potential finds better held (or the nearest pairs, for a disulfide), and the easiest is given. A weaker one may go sooner, and the last ones later. For this record DFT relaxed all but the 45 held atoms of the slab's 174 (Zr₃₆C₁₆H₄₄S₄O₇₄), in a periodic cell of 11.97 by 12.18 Å at 114° (1.33 nm²) that is 30 Å high.", "dft": "Plane-wave PAW DFT, with a cutoff of 540 eV (around which the plane waves fade out), the Γ point alone, Gaussian smearing of 0.01 eV and a dipole correction. Each gas is one molecule in a box, at the same cutoff. Structures were converged on r²SCAN+rVV10's own forces, to 0.03 eV/Å unless a doubt says otherwise, by our optimiser, in which a learned potential only chooses the next point. Each energy is then a single point with a search for lower electronic states, magnetic ones included. The values in HSE06-D3(BJ), optB88-vdW, rev-vdW-DF2 and ωB97M-V are such single points on r²SCAN+rVV10's structures, and not those methods' own minima or saddles.", "search_for_poses": "The bound state is the lowest unreacted one that the searches for reactions met, so only places near the reacting sites were tried.", "search_for_reactions": "The sorts of reaction were chosen by rule, from the molecule's groups and the face's sites. Each was searched with the potential PET-MAD (PET-MAD-S 1.6, learned from r²SCAN without spin), with D3(BJ) added, from many docked starts at a few sites of each kind, by climbing from half-made bonds and by driving them. DFT followed the likeliest paths of the likeliest sorts, going by their tops and by how firmly their products are held. A product is its own path's, and a lower one may lie at another site. A saddle has a negative curvature in DFT, and was followed down on both sides. No barrier was searched for between the gas, the bound state and a path's own start. A lower path, or another reaction altogether, may exist.", "warnings": "The optimiser's points go through the program's interface for dynamics, which can warn of a trajectory's energy whenever the search jumps to an unrelated structure. A real change of electronic state at a given structure shows against its single point, and is then listed as a doubt.", "states": "All of these are r²SCAN+rVV10's, unless a key names another method. An atom's number is its place in the cell, and a bonded neighbour is any atom within about 1.3 times the sum of the covalent radii, which at a saddle can be a mere contact. Energies count from the surface before the step, with any arriving gas far away. An imaginary wavenumber is from DFT's curvature along a direction that the optimiser's model gave, so its size is a lower limit. A slab's gap and edges are those of the whole thin slab at its k-points, surface states and underside included, so they aren't the material's own. Where a molecule has no bound empty level, its LUMO is a state of its box. The dipole is the whole cell's, and is positive where its positive end is on top. Lists of vibrations hold the other atoms still, and so can give a smaller imaginary one. Positions are those of the molecule and the atoms that hold it, with the vacuum along +z."}, "known_errors": ["This method's transition states missed our check against measurements: r²SCAN+rVV10 put 18 of 19, mostly of small molecules on silicon and metals, lower against the gas than experiments do, and was off by 0.38 eV on average (76% of their mean size, or 3.7 decades in a rate at 250 °C), and rev-vdW-DF2 by 0.30 eV (59%). A second check judged r²SCAN+rVV10's mean errors by pass marks that we fixed beforehand. Its measurements are mostly of small molecules, and its desorptions mostly of weakly bound ones, near 200 K. The 55 free-energy barriers to desorption from metals were 22% off, mostly too high, which passes, but is no better than guessing one value for all (rev-vdW-DF2 was 30% off, mostly too low, and misses). Without Au and Ag r²SCAN+rVV10's error is 32%, which would miss. The 31 on bare oxides and graphite were 18% off, which passes (rev-vdW-DF2 was 29% off, and misses). The 20 prefactors of desorption were 1.5 decades off, mostly too high, which only just passes, but is no better than guessing one value for all. The 16 free-energy barriers to a first reaction on metals were 26% off, mostly too low, which misses (rev-vdW-DF2 was 26% off, mostly too low, and misses). The 14 free-energy barriers to a layer's decomposition on metals were 51% off, mostly too high, which misses, and is no better than guessing one value for all (rev-vdW-DF2 was 50% off, and misses). The worst was four times too high, in a perfect layer that left its fragments no free site, and 3 more layers gave no value. The 10 chances that a precursor reacts at a collision were 4.2 decades off, too high in 8, which misses, and is no better than guessing one value for all (rev-vdW-DF2 was 4.0 decades off, too high in 8, and misses). About half of those references are our estimates from the dose that saturates a face, whereas the calculation is for its best site. The 12 chances that H₂ or CH₄ reacts at a collision with a metal were 1.6 decades off, too high in 12, which passes (rev-vdW-DF2 was 1.0 decades off, too high in 10, and passes). The 43 full layers' densities were 27% off, which misses. On metals the outcome was right for 42 of 43 molecules that react on heating, and 18 of 27 that leave whole, which misses. Another 5 of its slowest cases hadn't ended. No rate was checked for a precursor of Mo, Ru or Hf, on a native oxide, or for any precursor on a layer.", "Outside the rates, energies are electronic ones, extrapolated to no smearing, with no zero-point, thermal or entropy terms and no spin–orbit coupling. They hold for this slab and coverage, and the slab's size wasn't varied for this case.", "The layer is one small, perfect patch, and its neighbours' rearranging adds noise to every energy. A molecule beside a gap, a step or an earlier loss may go much sooner. One that has made further bonds to the face or to its neighbours, which this layer leaves out, may go much later.", "These are calculated steps on ideal slabs, and no forecast of whether or where a film grows, even where the methods agree. A rule that we built on such steps called 22 of 50 published cases of selective deposition rightly (44%), where always saying “no selectivity” gets 25."], "doubts": ["Some of these results are doubtful; see the notes after them."], "binding": {"reference": "The binding counts from another form of the surface, 0.06 eV below the prepared one in r²SCAN+rVV10, which was met in this search, so that the surface's own rearrangement isn't taken for binding. “The surface alone” below is that form, whose levels and dipole can differ from the prepared one's.", "value": {"quantity": "adsorption energy, which is negative where it binds. With its sign turned it's the barrier to desorption, if none lies in the way of adsorption", "eV": {"r²SCAN+rVV10": -0.11, "HSE06-D3(BJ)": -0.1, "optB88-vdW": -0.09, "rev-vdW-DF2": -0.06, "ωB97M-V": -0.13}, "agreement": "The slab's 5 methods with dispersion agree on the sign, and span 0.07 eV, or 64% of r²SCAN+rVV10's value."}, "held_by": "no bond or hydrogen bond, going by distances", "shortest_distances_Å": {"its H to the face's Zr": 2.47}, "states": {"the surface alone": {"bonded_neighbours_Å": {"Zr101": "O80 2.00, O95 2.09, O112 2.10, O106 2.12, O110 2.23, O90 2.28"}, "bader_charges_e": {"Zr101": 2.65}, "gap_eV": {"r²SCAN+rVV10": 3.19, "HSE06-D3(BJ)": 4.0}, "band_edges_from_the_vacuum_eV": {"r²SCAN+rVV10": {"highest_filled": -5.58, "lowest_empty": -2.39}, "HSE06-D3(BJ)": {"highest_filled": -6.04, "lowest_empty": -2.04}}, "dipole_e_Å": -0.21}, "the free molecule": {"bonded_neighbours_Å": {"H175": "H176 0.74", "H176": "H175 0.74"}, "bader_charges_e": {"H175": 0.0, "H176": 0.0}, "homo_lumo_gap_eV": {"r²SCAN+rVV10": 10.91, "HSE06-D3(BJ)": 11.49}}, "the bound molecule": {"bonded_neighbours_Å": {"Zr101": "O80 2.01, O95 2.09, O112 2.10, O106 2.13, O110 2.23, O90 2.27", "H175": "H176 0.75", "H176": "H175 0.75"}, "bader_charges_e": {"Zr101": 2.65, "H175": -0.02, "H176": 0.03, "sum over the atoms from the gas": 0.0}, "gap_eV": {"r²SCAN+rVV10": 3.21, "HSE06-D3(BJ)": 4.02}, "dipole_e_Å": -0.2}}, "vibrations": {"method": "r²SCAN+rVV10, harmonic, with imaginary wavenumbers written as negative", "moving_atoms": "H2", "zero_point_energy_less_the_reactants_eV": 0.12, "wavenumbers_per_cm": [4242, 806, 464, 324, 263, 246]}, "positions_Å": "O80 -7.40 2.93 12.47; O90 -9.50 3.77 13.68; O95 -5.39 3.89 14.35; Zr101 -7.40 3.32 14.44; O106 -7.81 5.36 14.91; O110 -6.18 1.49 14.79; O112 -8.66 1.79 15.11; H175 -7.02 3.28 16.90; H176 -7.27 3.98 16.81"}, "reactions": [{"sort": "the group's replacement by the co-reactant", "equation": "C₄H₉S* + H₂ → BuSH + H*", "reacting_bonds": {"where_the_path's_search_began": "at a Zr atom bonded to six O and one S, for the first molecule that was tried", "bonds_to_form": ["H176–S137", "H175–Zr97"], "bonds_to_break": ["H175–H176"], "bonds_free_to_break_or_stay": ["S137–Zr97", "S137–Zr103"]}, "outcome": "One saddle was found on the path.", "doubts": ["Some of these results are doubtful; see the notes after them."], "reference": "Its energies count from another form of the surface, 0.06 eV below the prepared one in r²SCAN+rVV10.", "values": [{"quantity": "barrier, from the bound molecule to the highest saddle", "eV": {"r²SCAN+rVV10": 0.88, "HSE06-D3(BJ)": 0.85, "optB88-vdW": 0.86, "rev-vdW-DF2": 0.85, "ωB97M-V": 0.82}, "agreement": "The slab's 5 methods with dispersion span 0.06 eV, or 7% of r²SCAN+rVV10's value."}, {"quantity": "energy of the highest saddle, from the reactants apart", "eV": {"r²SCAN+rVV10": 0.76, "HSE06-D3(BJ)": 0.74, "optB88-vdW": 0.77, "rev-vdW-DF2": 0.79, "ωB97M-V": 0.7}, "agreement": "The slab's 5 methods with dispersion agree on the sign, and span 0.09 eV, or 12% of r²SCAN+rVV10's value."}, {"quantity": "reaction energy with all the products on the surface, from the reactants apart", "eV": {"r²SCAN+rVV10": 0.74, "HSE06-D3(BJ)": 0.74, "optB88-vdW": 0.73, "rev-vdW-DF2": 0.76, "ωB97M-V": 0.63}, "agreement": "The slab's 5 methods with dispersion agree on the sign, and span 0.13 eV, or 18% of r²SCAN+rVV10's value."}, {"quantity": "reaction energy with the by-product in the gas, from the reactants apart", "eV": {"r²SCAN+rVV10": 1.93, "HSE06-D3(BJ)": 2.06, "optB88-vdW": 2.05, "rev-vdW-DF2": 1.86, "ωB97M-V": 1.92}, "agreement": "The slab's 5 methods with dispersion agree on the sign, and span 0.20 eV, or 10% of r²SCAN+rVV10's value."}, {"quantity": "desorption energy of the by-product, which includes the surface's relaxation afterwards, with no barrier searched for", "eV": {"r²SCAN+rVV10": 1.19, "HSE06-D3(BJ)": 1.32, "optB88-vdW": 1.32, "rev-vdW-DF2": 1.1, "ωB97M-V": 1.29}, "agreement": "The slab's 5 methods with dispersion agree on the sign, and span 0.22 eV, or 18% of r²SCAN+rVV10's value."}], "notes": ["The search met a form of the surface 0.06 eV below the one that it began from, and energies count from the lower. A state that doesn't share that form may be too high by about as much."], "states": [{"state": "the path's start", "is": "a minimum", "energy_eV": 0.47, "lengths_Å": {"H176–S137": 2.37, "H175–Zr97": 2.37, "H175–H176": 0.77, "S137–Zr97": 4.38, "S137–Zr103": 2.6}}, {"state": "the saddle", "is": "a saddle", "energy_eV": 0.76, "lengths_Å": {"H176–S137": 1.37, "H175–Zr97": 1.94, "H175–H176": 1.75, "S137–Zr97": 4.37, "S137–Zr103": 2.88}, "angles_deg": {"H175–H176–S137": 129, "Zr97–S137–H176": 29, "Zr103–S137–H176": 78, "H176–H175–Zr97": 124, "S137–Zr97–H175": 28}, "imaginary_wavenumber_per_cm": 109, "bonded_neighbours_Å": {"Zr97": "H175 1.94, O110 2.07, O89 2.15, O86 2.17, O107 2.20, O95 2.21, O77 2.26", "Zr103": "O82 2.07, O111 2.10, O86 2.16, O114 2.18, O116 2.21, O107 2.23, S137 2.88", "S137": "H176 1.37, C136 1.82, Zr103 2.88", "H175": "Zr97 1.94", "H176": "S137 1.37"}, "bader_charges_e": {"Zr97": 2.57, "Zr103": 2.67, "S137": -0.15, "H175": -0.55, "H176": 0.08}, "gap_eV": {"r²SCAN+rVV10": 3.21, "HSE06-D3(BJ)": 4.02}, "dipole_e_Å": -0.1}, {"state": "the path's end", "is": "a minimum", "energy_eV": 0.74, "lengths_Å": {"H176–S137": 1.35, "H175–Zr97": 1.95, "H175–H176": 2.39, "S137–Zr97": 4.55, "S137–Zr103": 2.88}, "bonded_neighbours_Å": {"Zr97": "H175 1.95, O110 2.07, O89 2.16, O86 2.18, O95 2.21, O107 2.21, O77 2.23", "Zr103": "O82 2.09, O111 2.13, O86 2.16, O114 2.18, O107 2.21, O116 2.22, S137 2.88", "S137": "H176 1.35, C136 1.82, Zr103 2.88", "H175": "Zr97 1.95", "H176": "S137 1.35"}, "bader_charges_e": {"Zr97": 2.57, "Zr103": 2.66, "S137": -0.07, "H175": -0.57, "H176": 0.01}, "gap_eV": {"r²SCAN+rVV10": 3.24, "HSE06-D3(BJ)": 4.04}, "dipole_e_Å": 0.0}, {"state": "the surface after the step", "is": "a minimum", "lengths_Å": {"H175–Zr97": 1.99}, "bonded_neighbours_Å": {"Zr97": "H175 1.99, O110 2.07, O89 2.17, O95 2.19, O86 2.19, O107 2.21, O77 2.23", "Zr103": "O82 2.04, O86 2.12, O111 2.13, O116 2.19, O114 2.19, O107 2.19", "H175": "Zr97 1.99"}, "bader_charges_e": {"Zr97": 2.58, "Zr103": 2.68, "H175": -0.58}, "gap_eV": {"r²SCAN+rVV10": 3.2, "HSE06-D3(BJ)": 4.01}, "band_edges_from_the_vacuum_eV": {"r²SCAN+rVV10": {"highest_filled": -5.55, "lowest_empty": -2.35}, "HSE06-D3(BJ)": {"highest_filled": -6.0, "lowest_empty": -1.99}}, "dipole_e_Å": -0.17}, {"state": "the leaving gas", "is": "a molecule of C₄H₁₀S", "lengths_Å": {"H176–S137": 1.34}, "bonded_neighbours_Å": {"S137": "H176 1.34, C136 1.82", "H176": "S137 1.34"}, "bader_charges_e": {"S137": 0.0, "H176": -0.06}, "homo_lumo_gap_eV": {"r²SCAN+rVV10": 5.38, "HSE06-D3(BJ)": 5.77}}], "vibrations_at_its_top": {"method": "r²SCAN+rVV10, harmonic, with imaginary wavenumbers written as negative", "moving_atoms": "C4H11S", "zero_point_energy_less_the_reactants_eV": 0.1, "wavenumbers_per_cm": [3095, 3092, 3085, 3044, 3036, 3019, 3015, 3002, 2988, 2431, 1501, 1492, 1487, 1477, 1475, 1444, 1399, 1374, 1328, 1323, 1307, 1248, 1232, 1120, 1115, 1065, 1035, 945, 902, 869, 844, 770, 739, 722, 507, 408, 343, 340, 252, 208, 172, 131, 111, 89, 89, 46, 22, -93]}, "positions_Å": {"the saddle": "O77 7.31 1.99 12.06; O82 11.75 2.77 13.19; O86 8.99 3.63 13.46; O89 8.12 0.04 13.70; O95 6.53 3.92 14.10; Zr97 7.73 2.07 14.28; Zr103 10.71 3.60 14.77; O107 9.77 1.58 14.96; O110 5.78 1.52 14.71; O111 12.07 5.18 14.62; O114 9.63 5.47 15.12; O116 12.48 2.68 15.70; C133 6.94 6.07 20.99; C134 7.52 6.01 19.58; C135 8.49 4.85 19.39; C136 9.01 4.84 17.97; S137 10.19 3.50 17.61; H138 6.38 5.16 21.22; H139 7.73 6.19 21.73; H140 6.25 6.91 21.10; H141 8.03 6.95 19.35; H142 6.71 5.92 18.85; H143 9.32 4.94 20.10; H144 7.99 3.90 19.61; H145 9.53 5.77 17.73; H146 8.20 4.73 17.25; H175 7.95 3.00 15.97; H176 9.23 2.66 17.11", "the surface after the step": "O77 7.31 1.99 12.09; O82 11.73 2.77 13.18; O86 9.00 3.65 13.39; O89 8.12 0.04 13.70; O95 6.52 3.92 14.10; Zr97 7.73 2.10 14.27; Zr103 10.65 3.57 14.72; O107 9.78 1.57 14.91; O110 5.79 1.53 14.74; O111 12.05 5.17 14.55; O114 9.65 5.47 15.15; O116 12.39 2.72 15.74; H175 8.34 3.30 15.74"}, "notes_on_the_results": {"doubts": ["As the surface before the step was relaxed, Zr97–S137 formed, so it may differ from its description.", "The path's start lies 0.58 eV above the adsorbed complex. No path up to it was converged, so a higher saddle may lie there."]}}], "rates": {"about": "Rates are by transition-state theory, from each named method's energies on r²SCAN+rVV10's structures, with a value for each temperature. The spread is the range of the methods' logarithms. rev-vdW-DF2 and optB88-vdW are close kin, so their agreement shows little. Gases are ideal, with their translation, rigid rotation, symmetry number and spin. Calculated vibrations are r²SCAN+rVV10's harmonic ones, of the whole molecule and of the surface's light atoms that it engages. A small imaginary one counts as real, and any under 50 cm⁻¹ is raised to that. Every site is taken to cover 0.2 nm², to match the calculated one, to ignore its neighbours and to trap each molecule that strikes it while it's empty. Desorption follows from that by detailed balance. “At once” marks a constant over kT/h, about 10¹³ s⁻¹, where this theory fails and no spread is given. A reaction's rate is how fast an unreacted site is converted for good, if that were its only reaction. A layer's group that leaves as a molecule counts as lost only once it's in the gas. The rate includes the wait for a molecule, so it can't exceed the collisions, and methods that all reach that limit may still differ on the barrier. Tunnelling, other conformers and a weakly bound molecule's free gliding are left out, so the spread isn't the whole error. These are single steps on an ideal face, and not rates of growth.", "celsius": [150, 250, 350, 450], "gas_pressure_Pa": 10, "log10_collisions_with_a_site_per_second": [5.3, 5.2, 5.2, 5.1], "the_whole_molecule": {"vibrations": "calculated", "entropy_of_adsorption_J_per_mol_K_at_250_C_and_1_bar": -104, "desorption": {"log10_rate_constant_per_second": {"r²SCAN+rVV10": ["at once", "at once", "at once", "at once"], "rev-vdW-DF2": ["at once", "at once", "at once", "at once"], "optB88-vdW": ["at once", "at once", "at once", "at once"], "HSE06-D3(BJ)": ["at once", "at once", "at once", "at once"], "ωB97M-V": ["at once", "at once", "at once", "at once"]}}, "log10_share_of_sites_taken_if_it_did_not_react": {"r²SCAN+rVV10": [-9.1, -9.2, -9.2, -9.2], "rev-vdW-DF2": [-9.7, -9.7, -9.7, -9.6], "optB88-vdW": [-9.4, -9.4, -9.4, -9.4], "HSE06-D3(BJ)": [-9.2, -9.3, -9.3, -9.3], "ωB97M-V": [-8.9, -9.0, -9.1, -9.1], "spread": [0.8, 0.7, 0.6, 0.5]}}, "reactions": [{"equation": "C₄H₉S* + H₂ → BuSH + H*", "vibrations": "calculated", "over_its_transition_state_from_the_bound_molecule": {"log10_prefactor_per_second_at_250_C": 12.3, "arrhenius_activation_energy_eV_at_250_C": {"r²SCAN+rVV10": 0.83, "rev-vdW-DF2": 0.81, "optB88-vdW": 0.81, "HSE06-D3(BJ)": 0.8, "ωB97M-V": 0.78}, "log10_rate_constant_per_second": {"r²SCAN+rVV10": [2.4, 4.3, 5.6, 6.5], "rev-vdW-DF2": [2.7, 4.5, 5.8, 6.7], "optB88-vdW": [2.6, 4.5, 5.7, 6.6], "HSE06-D3(BJ)": [2.8, 4.6, 5.8, 6.7], "ωB97M-V": [3.0, 4.8, 6.0, 6.9], "spread": [0.6, 0.5, 0.4, 0.4]}}, "log10_reverse_rate_constant_per_second": {"r²SCAN+rVV10": [12.4, 12.5, 12.5, 12.5], "rev-vdW-DF2": [12.4, 12.4, 12.4, 12.5], "optB88-vdW": [12.3, 12.4, 12.4, 12.4], "HSE06-D3(BJ)": [12.7, 12.7, 12.6, 12.6], "ωB97M-V": [12.0, 12.1, 12.2, 12.2], "spread": [0.7, 0.6, 0.4, 0.4]}, "desorption_of_its_by_product": {"log10_prefactor_per_second_at_250_C": 17.6, "arrhenius_activation_energy_eV_at_250_C": {"r²SCAN+rVV10": 1.07, "rev-vdW-DF2": 0.98, "optB88-vdW": 1.2, "HSE06-D3(BJ)": 1.2, "ωB97M-V": 1.17}, "log10_rate_constant_per_second": {"r²SCAN+rVV10": [4.8, 7.3, 9.0, 10.1], "rev-vdW-DF2": [6.0, 8.2, 9.7, 10.8], "optB88-vdW": [3.3, 6.1, 7.9, 9.2], "HSE06-D3(BJ)": [3.3, 6.0, 7.9, 9.2], "ωB97M-V": [3.7, 6.4, 8.2, 9.5], "spread": [2.7, 2.2, 1.8, 1.6]}}, "log10_chance_that_a_colliding_molecule_reacts_before_it_leaves": {"r²SCAN+rVV10": [-19.6, -15.2, -12.3, -10.2], "rev-vdW-DF2": [-18.7, -14.6, -11.8, -9.8], "optB88-vdW": [-21.0, -16.4, -13.3, -11.1], "HSE06-D3(BJ)": [-21.1, -16.5, -13.4, -11.2], "ωB97M-V": [-19.5, -15.1, -12.3, -10.2], "spread": [2.4, 1.9, 1.6, 1.4]}, "log10_rate_per_site_per_second": {"r²SCAN+rVV10": [-14.3, -10.0, -7.2, -5.1], "rev-vdW-DF2": [-13.5, -9.4, -6.6, -4.6], "optB88-vdW": [-15.8, -11.2, -8.2, -6.0], "HSE06-D3(BJ)": [-15.9, -11.3, -8.2, -6.0], "ωB97M-V": [-14.2, -9.9, -7.1, -5.0], "spread": [2.4, 1.9, 1.6, 1.4]}}]}, "notes_on_the_results": {"doubts": ["Every OH bridges two Zr, whereas half of those on the like face of HfO₂ are terminal, so the two differ in their sites as well as their cation.", "The layer is crowded, in that its weakest molecule gains 0.4 eV less than a lone one in r²SCAN+rVV10. Any one molecule's loss can relieve that, so a fast loss may only thin the layer."]}, "run_times": ["r²SCAN+rVV10 relaxation, with the learned potential PET-MAD choosing the steps, 5 runs (161 to 176 atoms): 59 to 207 s each on 16 vCPUs (AMD EPYC, Intel Xeon).", "r²SCAN+rVV10 single point, with a search for lower electronic states, 8 runs (161 to 176 atoms): 140 to 246 s each on 16 vCPUs (AMD EPYC, Intel Xeon).", "r²SCAN+rVV10 relaxation of a molecule in the DFT code, with the learned potential PET-MAD choosing the steps, 2 runs (2 to 15 atoms): 13 to 47 s each on 8 vCPUs (AMD EPYC).", "r²SCAN+rVV10 single point of a molecule in the DFT code, with a search for lower electronic states, 2 runs (2 to 15 atoms): 18 to 57 s each on 8 vCPUs (AMD EPYC).", "search for the step's paths with the learned potential PET-MAD and D3(BJ) (176 atoms): 5,994 s on 32 vCPUs (AMD EPYC).", "r²SCAN+rVV10 search for saddles and their ends in the DFT code, with the learned potential PET-MAD choosing the steps (176 atoms): 958 s on 16 vCPUs (AMD EPYC).", "anneals by molecular dynamics, and relaxations with a learned potential, and not DFT (161 atoms): 52 s on one shared H100.", "rev-vdW-DF2 single point of a molecule in the DFT code, with a search for lower electronic states, 2 runs (2 to 15 atoms): 10 to 36 s each on 8 vCPUs (AMD EPYC).", "optB88-vdW single point of a molecule in the DFT code, with a search for lower electronic states, 2 runs (2 to 15 atoms): 10 to 38 s each on 8 vCPUs (AMD EPYC).", "HSE06-D3(BJ) single point of a molecule in the DFT code, with a search for lower electronic states, 2 runs (2 to 15 atoms): 9 to 41 s each on 8 vCPUs (AMD EPYC).", "ωB97M-V single point of a molecule in the DFT code, with a search for lower electronic states, 2 runs (2 to 15 atoms): 25 to 111 s each on 8 vCPUs (AMD EPYC).", "rev-vdW-DF2 single point, with a search for lower electronic states (174 atoms): 102 s on 16 vCPUs (AMD EPYC).", "optB88-vdW single point, with a search for lower electronic states (174 atoms): 84 s on 16 vCPUs (Intel Xeon).", "HSE06-D3(BJ) single point, with a search for lower electronic states (174 atoms): 23 s on one H200.", "ωB97M-V single point, with a search for lower electronic states (174 atoms): 44 s on one H200.", "rev-vdW-DF2 single points on 4 structures in the DFT code, with a search for lower electronic states (176 atoms): 389 s on 16 vCPUs (AMD EPYC).", "optB88-vdW single points on 4 structures in the DFT code, with a search for lower electronic states (176 atoms): 358 s on 16 vCPUs (AMD EPYC).", "HSE06-D3(BJ) single points on 4 structures in the DFT code, with a search for lower electronic states (176 atoms): 74 s on one H200.", "ωB97M-V single points on 4 structures in the DFT code, with a search for lower electronic states (176 atoms): 172 s on one H200.", "r²SCAN+rVV10 force constants by finite differences in the DFT code, 7 runs (161 to 176 atoms): 111 to 1,539 s each on 16 vCPUs (AMD EPYC).", "r²SCAN+rVV10 force constants by finite differences in the DFT code, 2 runs (2 to 15 atoms): 25 to 678 s each on 8 vCPUs (AMD EPYC)."]}